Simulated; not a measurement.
{"formula": "RbErO2", "space_group": "R-3m", "property": "electric field gradients and quadrupole couplings", "method": {"name": "r²SCAN", "program": "our DFT code", "known_error": "In our tests on 74 crystals, 83 quadrupole couplings of various elements lay typically 10% from the measured ones, and within 25% four times in five, though small ones can be far off."}, "notes": ["The gradients are for atoms at rest. Vzz is the tensor's principal value of largest size. A coupling is the size of eQVzz/h, for the isotope's tabulated quadrupole moment Q (Stone, IAEA, INDC(NDS)-0833, 2021).", "Any hyperfine field from the 4f moments of Er is left out.", "The remaining notes are on the crystal's structure and ground state.", "Er is calculated as trivalent, with its 4f electrons held in the core, so their moment and levels are left out. Its PAW file is pslibrary's, regenerated with an added f projector that was set by agreement with VASP.", "The gap in r²SCAN is usually too narrow, but the 4f levels that are left out, above all Pr's and Tb's, can really lie inside a wide gap, and make the real one narrower still."], "structure": {"cell": {"a": 3.435, "c": 19.481}, "sites": [["Rb", "3a", 0, 0, 0], ["Er", "3b", 0, 0, 0.5], ["O", "6c", 0, 0, 0.2247]], "relaxed_in": "r²SCAN", "starting_structure": "a measured one from the Crystallography Open Database"}, "values": {"sites": {"Rb": {"Vzz_1e21_V_per_m2": -13.6, "asymmetry": 0.0, "Vzz_axis": "along c", "isotope": "87Rb", "quadrupole_coupling_size_MHz": 44.0, "highest_NQR_line_MHz": 22.0}, "Er": {"Vzz_1e21_V_per_m2": null}, "O": {"Vzz_1e21_V_per_m2": 0.102, "asymmetry": 0.0, "isotope": "17O", "quadrupole_coupling_size_MHz": 0.063, "highest_NQR_line_MHz": 0.019}}}, "ground_state": {"method": "r²SCAN", "program": "our DFT code", "energy_above_hull_meV_per_atom": 0, "magnetic_order_without_4f_moments": "none"}, "notes_on_the_results": {"notes": ["In 10²¹ V/m², Vzz comes out as +19.0 (asymmetry 0.00) at Er. That isn't given as a value, since the 4f electrons are frozen as a round shell, which leaves out their own gradient."]}, "run_times": {"this_property": ["Our DFT code, r²SCAN single point with electric field gradients (4 atoms, 578 k-points): 4 s on 4 vCPUs (AMD EPYC)."]}}